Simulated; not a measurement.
{"formula": "Fr2Sr2BiSb", "space_group": "P4mm", "property": "refractive index and optical absorption", "method": {"name": "r²SCAN+rVV10 by independent particles, moved to HSE06's gap, without excitons, local fields, phonons or spin–orbit coupling", "program": "dft", "known_error": "In our tests on 54 crystals with direct gaps over 1.2 eV, it missed the refractive index measured below the gap by 3% on average, while Abbe numbers were about a quarter too high, and absorption near the edge was often only half the measured."}, "notes": ["If p, d or f levels of Bi and Sb form a band edge, spin–orbit coupling mixes them, which can brighten a weak or forbidden transition, though not one that parity forbids, and can shrink the spread between polarisations.", "The onsets share the error of HSE06's gap. In our tests on 56 compounds of Tl, Pb or Bi, HSE06 without spin–orbit coupling missed the measured gap by 0.5 eV on average, and was usually too wide.", "The remaining notes are on the crystal's structure and ground state.", "Nearly all the compounds of Fr from which the hull is built are copies of like elements' compounds, so a missing competing phase is likelier than usual.", "Without spin–orbit coupling, the gap in r²SCAN+rVV10 of a compound of Pb, Bi or Po can be far wider than the real one, as it is in PbTe and Bi₂Te₃.", "With spin–orbit coupling a gap in r²SCAN+rVV10 is usually too narrow, so it needn't be nearer the real one than the gap without."], "caution": "Some of these results are doubtful; see the notes after them.", "structure": {"cell": {"a": 5.721, "c": 8.979}, "sites": [["Fr", "1a", 0, 0, 0], ["Fr", "1b", 0.5, 0.5, 0.26], ["Sr", "2c", 0.5, 0, 0.6347], ["Bi", "1a", 0, 0, 0.4354], ["Sb", "1b", 0.5, 0.5, 0.8233]], "relaxed_in": "r²SCAN+rVV10", "starting_structure": "a guess, made by putting other elements into another crystal's structure, with its cell estimated from like compounds, by learned potentials and a fit to DFT's volumes"}, "values": {"refractive_index_at_long_wavelengths": 2.59, "electronic_permittivity": 6.69, "refractive_index_at_589_nm": 3.4, "refractive_index_at_589_nm_by_polarisation": {"across c": 3.27, "along c": 3.66}, "birefringence_at_long_wavelengths": 0.05, "birefringence_at_589_nm": 0.383, "abbe_number": null, "onset_of_direct_absorption_at_1_per_μm_eV": 1.77, "onset_above_band_gap_eV": 0.47, "onset_of_direct_absorption_at_10_per_μm_eV": 2.14, "direct_absorption_at_589_nm_per_μm": 8.0, "efficiency_of_an_ideal_solar_cell_0.5_μm_thick_by_direct_absorption_percent": 20.1}, "ground_state": {"method": "r²SCAN+rVV10", "program": "dft", "energy_above_hull_meV_per_atom": 1, "magnetic_order": "none"}, "notes_on_the_results": {"notes": ["Every transition is moved up by 0.17 eV, which makes the least direct gap 1.42 eV, as in HSE06. The band gap in HSE06 is 1.30 eV, and without phonons nothing is absorbed between the two.", "The transition across r²SCAN+rVV10's least direct gap, at Γ, is weak: its Kane energy 2|p|²/m is 0.35 eV, as a mean over polarisations (0.53 across c and 0.00 along c). That is summed over the 2 transitions within about 0.03 eV of the lowest. The first transition at that point whose mean Kane energy is 1 eV or more lies 0.33 eV higher.", "Direct absorption that is under 1 per μm, but can still matter in a thick piece, begins at the least direct gap of 1.42 eV.", "Some polarisation reaches 1 per μm at 1.75 eV, and at 1.84 eV all of them do, a spread of 0.09 eV. By axis, it is first reached at 1.75 eV across c and 1.84 eV along c.", "Up to 8 eV, the mean ε₂, smoothed by 0.1 eV, has peaks of 11 at 3.4 eV, 9.4 at 4.0 eV, 2.6 at 6.3 eV and 2.0 at 7.5 eV.", "Light of 589 nm lies above the direct gap, so the index there is the real part of a complex one, which we haven't tested and which can change fast with the wavelength. The mean index rises by 0.2312 from 656 to 486 nm, for an Abbe number of 10.4, which doesn't count, since the crystal absorbs at or near those wavelengths.", "Sunlight (AM1.5G) offers 35.7 mA/cm² above the band gap of 1.30 eV, of which a film 500 nm thick on a mirror, with no reflection at its front, absorbs 21.9 by direct transitions. With only the radiative loss of a perfect absorber with that gap, a film's efficiency would be 20.1%.", "Spin–orbit coupling, which is left out, narrows the least direct gap by 0.45 eV, and may move the onsets by as much. The absorption at 589 nm could then be much stronger. A solar cell's efficiency could be far from this one."]}, "run_times": {"this_property": ["HSE06 single point with band energies (6 atoms, 75 k-points, bands at 5 k-points): 26 s on 16 vCPUs (Intel Xeon).", "r²SCAN+rVV10 single point with independent-particle optics, 2 runs (6 atoms, 64 k-points): 20 s (1 k-point for the optics, 23 empty bands) and 2.1 min (59 empty bands, k·p interpolation between the k-points) on 4 vCPUs (AMD EPYC).", "Together these used 17 vCPU-minutes."]}}